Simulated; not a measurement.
{"formula": "GaAs", "space_group": "F-43m", "property": "point defect", "of": {"defect": "interstitial Na"}, "method": {"name": "HSE06 supercell at one k-point, with the atoms relaxed from where r²SCAN left them after a search in PBEsol, and corrected for its size, with r²SCAN's changes of energy in a larger supercell of 128 atoms", "program": "VASP 6.6.1, with our DFT code for the band gap and the permittivities, and pydefect 0.10.1 for the correction", "known_error": "This sort of defect wasn't checked systematically, but donors' levels deeper than 0.1 eV were 0.3 eV from measured ones on average, and anion vacancies' 0.5 eV; those tests had no larger supercell and no relaxation in the hybrid. This method failed a later check on impurities of many sorts, though it would have passed without the cases in Ge. It missed 11 of 52 measured levels, and we allowed at most a fifth. With each missed one put at a band edge, it was off by 17% of the gap on average, and a guess of mid-gap by 24%. That leaves out 54 more, which it hadn't settled or hadn't been run for. Of the 33 in hosts other than Ge it missed 2, and was off by 9%, against that guess's 24%."}, "notes": ["Charges from +1 to −1 were calculated, in a supercell of 54 atoms whose images lie 12.0 Å apart. There, at one mean-value k-point, away from Γ, VASP relaxed eight defect structures with PBEsol, and then, with r²SCAN, the best at each charge that the defect held. A relaxation stops, often at its first step in the second functional, once it is predicted to gain under 4 meV more in the first or 8 meV in the second, and that gain is counted. One that runs out of steps may have up to 50 meV left. The size correction (after Kumagai and Oba) uses a static permittivity of 13.6.", "Only its likeliest places were calculated, so a lower one may have been missed. Only the nearest neighbours are listed, so longer bonds may be left out.", "A shallow level's depth isn't the hybrid's own, since the model takes its mass and permittivity from the study in r²SCAN."], "values": {"host_band_gap_eV": 1.35, "stable_charges": [1, 0], "transition_levels": [{"charges": "+1/0", "above_valence_band_eV": 1.35, "below_conduction_band_eV": 0.0, "kind": "shallow donor"}]}, "structure": {"cell": {"a": 5.666}, "sites": [["Ga", "4a", 0, 0, 0], ["As", "4c", 0.25, 0.25, 0.25]], "relaxed_in": "r²SCAN", "starting_structure": "a measured one from the Crystallography Open Database"}, "ground_state": {"method": "r²SCAN", "program": "our DFT code", "energy_above_hull_meV_per_atom": 0, "magnetic_order": "none"}, "notes_on_the_results": {"notes": ["VASP then relaxed the perfect cell and three of the defect's structures in HSE06, on the same lattice. The perfect cell's atoms hardly moved. The valence-band top is the perfect cell's highest level, moved by r²SCAN's step from its k-point to the true top, and the gap of 1.4 eV is HSE06's by our DFT code.", "With r²SCAN, VASP also relaxed the states that are stable or nearly so in a larger supercell, of 128 atoms whose images lie 16.0 Å apart, and corrected them likewise. That changed their energies by −0.02 eV at +1. HSE06 wasn't run in that cell, and its energies at those charges are given the same changes.", "As the Fermi level rises through the gap, the defect's charge goes from +1 to 0. (+1/0) is shallow: no deeper state of its electron was found, and a hydrogen-like model with a calculated band mass of 0.072 free-electron masses binds it by under 0.01 eV. No negative state was found to be stable in the gap.", "Counting from the valence-band top, the study from r²SCAN's energies, in the same gap, has (+1/0) shallow, under 0.01 eV from the conduction-band bottom by a hydrogen-like model.", "At a charge of +1, it has 4 Ga at 2.62 Å and 6 As at 2.86 Å.", "The defect's own relaxation in HSE06 gained 0.00 eV at +1, 0.02 eV at 0 and 0.02 eV at −1.", "The functionals r²SCAN and HSE06 agree that this defect can turn positive (a donor level), and that it is stable at a charge of +1 and 0. A level counts here however deep it is, and needn't dope the crystal. The one level that can be compared is (+1/0): r²SCAN and HSE06 make it shallow by the same hydrogen-like model, and differ by under 1% of the gap. These results aren't independent: the hybrid starts from r²SCAN's structures and spins and tries no other charge, and r²SCAN takes HSE06's band edges. The defect wasn't calculated in DD-RSH-CAM.", "Across a series of dopants between the atoms in this crystal, r²SCAN, HSE06 and DD-RSH-CAM mostly agree on the trend of the levels that all three give as values. Among 16 dopants, 66 pairs of those levels have the same charges and lie at least 5% of the gap apart in some functional, and all three put 65 of these pairs in the same order. That leaves out any level that one of them doesn't settle, on which they may agree less. On whether a dopant can turn positive, negative, both or neither anywhere in the gap, they agree for 18 of the 18 whose stable charges all three give.", "The remaining notes are on the crystal's structure and ground state.", "At its size, the gap in r²SCAN is typically 20 to 40% too narrow, by our tests, and can be under half the real one."]}, "run_times": {"this_property": ["Our DFT code, r²SCAN single point (2 atoms, 6×6×6 k-mesh): 3 s on 4 vCPUs (AMD EPYC).", "Our DFT code, HSE06 single point with band energies (2 atoms, 7×7×7 k-mesh, bands at 1 k-point): 8 s on 16 vCPUs (AMD EPYC).", "Our DFT code, r²SCAN single point with band energies (2 atoms, 7×7×7 k-mesh, bands at 4 k-points): 4 s on 4 vCPUs (AMD EPYC).", "Our DFT code, r²SCAN DFPT Γ-point phonons, permittivity and Born charges with their ground state (2 atoms, 8×8×8 k-mesh, further k-points of its own for the field's response): 16 s on 4 vCPUs (Intel Xeon).", "pydefect, finite-size charge corrections, 12 runs: 2 to 4 s each on 4 vCPUs, summing to 33 s.", "Its runs, timed or not, include those on the perfect crystal, and the semilocal search for the defect's structures."]}}